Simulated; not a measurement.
{"formula": "FrLi2Te2", "space_group": "P4/nmm", "property": "relaxed structure and formation energy", "method": {"name": "r²SCAN+rVV10", "program": "dft", "known_error": "On compounds with a large volume per atom in our tests, it missed measured formation enthalpies by 0.06 eV per atom and volumes by 1.7% on average."}, "notes": ["A learned potential took the relaxation's first steps, and DFT finished it. No distortion of lower symmetry was looked for, except any that an order of spins or orbitals brings, so the crystal may be unstable against one.", "The values with spin–orbit coupling rest on a further run, with no atom moved. All the others leave it out.", "The hull is built from a list of measured and predicted phases of these elements, in the same method. Most of those were relaxed by a learned potential and then loosely by DFT, which in a few left the potential's cell as it was.", "The states at the Fermi level are averaged over about 0.1 eV.", "A label such as Li1 counts that element's sites, in the structure's order.", "The formation energy is relative to bcc Fr (a calculated form, as the solid has never been made), bcc Li and trigonal Te.", "Our list of phases has no other structure of this formula, so none was compared.", "Nearly all the compounds of Fr from which the hull is built are copies of like elements' compounds, so a missing competing phase is likelier than usual.", "Francium has no stable isotope, so this crystal is radioactive."], "structure": {"origin_choice": 2, "cell": {"a": 5.051, "c": 11.731}, "sites": [["Fr", "2c", 0.25, 0.25, 0.2401], ["Li", "2a", 0.75, 0.25, 0], ["Li", "2c", 0.25, 0.25, 0.6354], ["Te", "2b", 0.75, 0.25, 0.5], ["Te", "2c", 0.25, 0.25, 0.8783]], "relaxed_in": "r²SCAN+rVV10", "before_relaxation": {"source": "a guess, made by putting other elements into another crystal's structure, with its cell estimated from like compounds, by learned potentials and a fit to DFT's volumes", "space_group": "P4/nmm", "origin_choice": 2, "cell": {"a": 5.089, "c": 11.844}, "sites": [["Fr", "2c", 0.25, 0.25, 0.243], ["Li", "2a", 0.75, 0.25, 0], ["Li", "2c", 0.25, 0.25, 0.6304], ["Te", "2b", 0.75, 0.25, 0.5], ["Te", "2c", 0.25, 0.25, 0.8738]]}}, "values": {"formation_energy_eV_per_atom": -1.062, "energy_above_hull_meV_per_atom": 57, "band_gap_eV": 0.0, "states_at_fermi_level_per_eV_per_atom": 0.11, "unenhanced_sommerfeld_coefficient_mJ_per_K2_per_mol_of_atoms": 0.27, "density_g_per_cm3": 5.46, "volume_Å3_per_atom": 29.93, "magnetic_order": "none", "formation_energy_with_spin_orbit_eV_per_atom": -1.063, "band_gap_with_spin_orbit_eV": 0.0, "states_at_fermi_level_with_spin_orbit_per_eV_per_atom": 0.13, "dimensions_of_bonding": 3, "is_polar": false, "nearest_neighbours_Å": {"Li–Te": 2.85, "Fr–Li": 3.78}, "neighbours": {"Fr": "8 Li (4 at 3.78 and 4 at 3.86 Å) and 8 Te (4 at 3.83 and 4 at 3.96 Å) [1 more Te at 4.24 Å]", "Li1": "4 Te at 2.90 Å, 4 Li at 3.57 Å and 4 Fr at 3.78 Å [LiTe₄ tetrahedron, angles 104 to 121°]", "Li2": "5 Te (1 at 2.85 and 4 at 2.98 Å) and 4 Fr at 3.86 Å [distorted LiTe₅ square pyramid]", "Te1": "4 Li at 2.98 Å and 4 Fr at 3.96 Å", "Te2": "5 Li (1 at 2.85 and 4 at 2.90 Å) and 4 Fr at 3.83 Å"}, "lowest_mixture_of_other_formulas": [{"formula": "Li2Te", "space_group": "Fm-3m", "share_of_atoms": 0.6, "formation_energy_eV_per_atom": -1.178, "structure_is_from": "the Materials Project"}, {"formula": "Fr2Te2", "space_group": "Pbam", "share_of_atoms": 0.4, "formation_energy_eV_per_atom": -1.03, "structure_is_by_analogy": true}], "energy_above_that_mixture_meV_per_atom": 57}, "notes_on_the_results": {"notes": ["Through its 4 Te, Li1 shares edges with 4 Li, and corners with 8 Li (Li–Te–Li 119 to 121°). Through its 5 Te, Li2 shares edges with 4 Li, and corners with 8 Li (Li–Te–Li 116 to 119°). That count leaves out Fr.", "The relaxed crystal is itself among the listed phases, one built by analogy with a form of CsLi₂Te₂.", "No moments survive from a start with parallel spins. The first, coarse run had moments, which died in the relaxation."]}, "run_times": {"relaxation_and_ground_state": ["The learned potential PET-MAD, first guess at the structure, which DFT may not use (10 atoms): 14 s on 4 vCPUs (AMD EPYC).", "r²SCAN+rVV10 single point, 4 runs (10 atoms): from 14 s (100 k-points, light settings) to 41 s (32 k-points, spin-polarised) on 4 vCPUs (Intel Xeon), summing to 2.0 min.", "r²SCAN+rVV10 relaxation, 2 runs (10 atoms, 128 k-points, spin-polarised, 5 steps): 87 s to 4.1 min each on 16 vCPUs (Intel Xeon).", "r²SCAN+rVV10 single point with band energies (10 atoms, 144 k-points, bands at 91 k-points): 17 s on 16 vCPUs (Intel Xeon).", "r²SCAN+rVV10 single point with density of states (10 atoms, 64 k-points, 512-point k-mesh for the density of states): 22 s on 16 vCPUs (Intel Xeon).", "r²SCAN+rVV10+SOC single point with density of states (10 atoms, 64 k-points, 512-point k-mesh for the density of states): 1.8 min on 16 vCPUs (Intel Xeon).", "Together these used 2.3 vCPU-hours."]}}